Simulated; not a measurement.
{"formula": "Y3Pd2Ga7", "space_group": "Cmmm", "property": "orbital make-up of the electronic states", "method": {"name": "r²SCAN, with Löwdin's projections of the states", "program": "our DFT code", "known_error": "In our tests on 61 crystals, our DFT code and VASP agreed within 0.05 eV on a centre and 1 point on a share nine times in ten, but another choice of orbitals often changes a share by 10 to 60% of itself, and typically moves a centre by 0.1 eV, or by 0.3 for an early metal's d and 0.7 for a metal's p."}, "notes": ["Our DFT code projects the states on free atoms' orbitals, made orthogonal by Löwdin's method, and our own script averages over energy, so counts and shares are approximate.", "A shell's centre is the mean energy of the middle 80% of its filled states, over all its element's atoms, and its marks are the means around their 10% and 90% points. Its count includes its share of the bonds, so a formally empty shell has one too.", "Energies are from the Fermi level, and states are counted down to −12 eV, or −17 for Y 4d, Ga 4s and Ga 4p. A shell may have gaps between its marks, so its centre is a mean and needn't be a level. Weight in a distant band can pull a mark far out, and the centre too.", "Densities of states are of both spins, and are converged to about 5%, except beside narrow peaks and in dips. Those at the Fermi level are averaged over about 0.1 eV, so beside a steep edge they take in its tail.", "The rest of the states lies in shells that aren't named, such as most elements' outer s, or in no orbital, as between the atoms. Most metals' empty p shells aren't projected on, so their neighbours' counts and shares take in part of that weight.", "The d shell of Y is wide enough to take in part of the neighbours' states, so its weight in the filled states and at the Fermi level can be too high."], "structure": {"cell": {"a": 4.182, "b": 26.491, "c": 4.192}, "sites": [["Y", "2a", 0, 0, 0], ["Y", "4j", 0, 0.3174, 0.5], ["Pd", "4i", 0, 0.1319, 0], ["Ga", "2c", 0.5, 0, 0.5], ["Ga", "4i", 0, 0.2249, 0], ["Ga", "4i", 0, 0.4186, 0], ["Ga", "4j", 0, 0.0813, 0.5]], "relaxed_in": "r²SCAN", "starting_structure": "a calculated one from the Alexandria database"}, "values": {"filled_shells": {"Y 4d": {"electrons_per_atom": 2.1, "centre_eV": -2.36, "lower_mark_eV": -6.8, "upper_mark_eV": -0.3}, "Pd 4d": {"electrons_per_atom": 9.2, "centre_eV": -3.84, "lower_mark_eV": -5.1, "upper_mark_eV": -2.3}, "Ga 4s": {"electrons_per_atom": 1.1, "centre_eV": -6.51, "lower_mark_eV": -9.1, "upper_mark_eV": -2.3}, "Ga 4p": {"electrons_per_atom": 2.1, "centre_eV": -2.93, "lower_mark_eV": -7.4, "upper_mark_eV": -0.6}}, "states_at_the_fermi_level_per_eV_per_atom": 0.4, "mean_states_per_eV_per_atom_in_ranges_from_the_fermi_level": {"−1.5 to 0 eV": 0.52, "−0.3 to 0 eV": 0.41, "0 to 0.3 eV": 0.36, "0 to 1.5 eV": 0.38}, "shares_at_the_fermi_level_percent": {"Ga 4p": 45, "Y 4d": 37, "Pd 4d": 9, "Ga 4s": 5, "the rest": 4}, "states_at_the_fermi_level_per_eV_per_atom_of_its_element": {"Y 4d": 0.59, "Pd 4d": 0.23, "Ga 4s": 0.035, "Ga 4p": 0.31}}, "ground_state": {"method": "r²SCAN", "program": "our DFT code", "energy_above_hull_meV_per_atom": 48, "magnetic_order": "none"}, "notes_on_the_results": {"notes": ["Within 1.5 eV of the Fermi level the density of states, per eV and atom and averaged over about 0.1 eV, is highest (0.60) at −1.15 eV. Within 1.5 eV of the Fermi level it is lowest (0.26) at the upper end of that range."]}, "run_times": {"this_property": ["Our DFT code, r²SCAN single point with density of states (12 atoms, 9×9×9 k-mesh, 16×16×16 k-mesh for the density of states): 2.1 min on 16 vCPUs (Intel Xeon)."]}}